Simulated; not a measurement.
{"formula": "Rb4NaTl3Br8", "space_group": "R-3m", "property": "relaxed structure and formation energy", "method": {"name": "r²SCAN+rVV10", "program": "our DFT code"}, "notes": ["A learned potential took the relaxation's first steps, and DFT finished it. No distortion of lower symmetry was looked for, except any that an order of spins or orbitals brings, so the crystal may be unstable against one.", "The values with spin–orbit coupling rest on a further run, with no atom moved. All the others leave it out. In our tests on six compounds, our DFT code and VASP differed by 0.01 eV per atom on average in the coupling's effect on the formation energy.", "The hull is built from a list of measured and predicted phases of these elements, in the same method. Most of those were relaxed by a learned potential and then loosely by DFT, which in a few left the potential's cell as it was.", "Without spin–orbit coupling, which lowers free atoms of Tl, Pb, Bi and Po, the cohesive energy is too high.", "A label such as Rb1 counts that element's sites, in the structure's order.", "The formation energy is relative to bcc Rb, bcc Na, hcp Tl and solid Br₂.", "Our list of phases has no other structure of this formula, so none was compared.", "Without spin–orbit coupling, the gap in r²SCAN+rVV10 of a halide of Tl or Pb is typically about 10% too narrow.", "With spin–orbit coupling a gap in r²SCAN+rVV10 is usually too narrow, so it needn't be nearer the real one than the gap without."], "caution": "Some of these results are doubtful; see the notes after them.", "values": {"formation_energy_eV_per_atom": -1.543, "energy_above_hull_meV_per_atom": 32, "cohesive_energy_eV_per_atom": 3.0, "band_gap_eV": 3.73, "density_g_per_cm3": 4.56, "volume_Å3_per_atom": 36.84, "magnetic_order": "none", "formation_energy_with_spin_orbit_eV_per_atom": -1.509, "band_gap_with_spin_orbit_eV": 3.51, "dimensions_of_bonding": 3, "is_polar": false, "nearest_neighbours_Å": {"Na–Br": 3.14, "Tl–Br": 3.3, "Rb–Br": 3.36}, "neighbours": {"Rb1": "6 Br at 3.51 Å [RbBr₆ octahedron]", "Rb2": "6 Br at 3.36 Å [RbBr₆ octahedron, angles 84 to 96°]", "Na": "6 Br at 3.14 Å [NaBr₆ octahedron]", "Tl": "6 Br at 3.30 Å [TlBr₆ octahedron, angles 83 to 97°]", "Br1": "3 Tl at 3.30 Å and 3 Rb at 3.36 Å", "Br2": "1 Na at 3.14 Å, 2 Tl at 3.30 Å and 3 Rb (2 at 3.36 and 1 at 3.51 Å)"}, "lowest_mixture_of_other_formulas": [{"formula": "RbBr", "space_group": "Pm-3m", "share_of_atoms": 0.5, "formation_energy_eV_per_atom": -1.985, "structure_is_from": "the Materials Project"}, {"formula": "TlBr", "space_group": "Pm-3m", "share_of_atoms": 0.375, "formation_energy_eV_per_atom": -0.954, "structure_is_from": "the Materials Project"}, {"formula": "NaBr", "space_group": "Fm-3m", "share_of_atoms": 0.125, "formation_energy_eV_per_atom": -1.8, "structure_is_from": "the Materials Project"}], "energy_above_that_mixture_meV_per_atom": 32}, "structure": {"cell": {"a": 9.44, "c": 22.911}, "sites": [["Rb", "3a", 0, 0, 0], ["Rb", "9e", 0.5, 0, 0], ["Na", "3b", 0, 0, 0.5], ["Tl", "9d", 0.5, 0, 0.5], ["Br", "6c", 0, 0, 0.2478], ["Br", "18h", 0.1588, 0.8412, 0.5771]], "relaxed_in": "r²SCAN+rVV10", "before_relaxation": {"source": "a calculated one from the Alexandria database", "space_group": "R-3m", "cell": {"a": 9.639, "c": 23.475}, "sites": [["Rb", "3a", 0, 0, 0], ["Rb", "9e", 0.5, 0, 0], ["Na", "3b", 0, 0, 0.5], ["Tl", "9d", 0.5, 0, 0.5], ["Br", "6c", 0, 0, 0.2478], ["Br", "18h", 0.1595, 0.8405, 0.5774]]}}, "notes_on_the_results": {"notes": ["Through its 6 Br, Na shares edges with 6 Tl. Through its 6 Br, Tl shares edges with 2 Na and 4 Tl. That count leaves out Rb.", "The RbBr in the mixture lies 3 meV per atom below its usual form, which is in space group Fm-3m (COD 9009737).", "No moments survive from a start with parallel spins.", "Whether the band gap is direct is left open, since the calculated cell is nearly 4 copies of a smaller one, whose bands it folds together."], "on_the_method": {"known_error": "On compounds with a large volume per atom in our tests, it missed measured formation enthalpies by 0.06 eV per atom and volumes by 1.7% on average. Its competing phases and elements may have used any of our builds. Put on one zero, their energies agreed within 0.13 meV per atom in nine of ten, but about one magnetic run in fifty ended in another state."}}, "run_times": {"relaxation_and_ground_state": ["The learned potential PET-MAD, first guess at the structure, which DFT may not use (16 atoms): 7 s on 4 vCPUs (AMD EPYC).", "Our DFT code, r²SCAN+rVV10 single point, 2 runs (16 atoms, 16 k-points): 12 s and 25 s (spin-polarised) on 4 vCPUs (Intel Xeon).", "Our DFT code, r²SCAN+rVV10 relaxation, 2 runs (16 atoms): 9 s (16 k-points, 5 steps) and 12 s (4×4×4 k-mesh, 2 steps) on 16 vCPUs (Intel Xeon).", "Our DFT code, r²SCAN+rVV10 single point with band energies, 2 runs (16 atoms, 16 k-points): 4 s (bands at 20 k-points) and 11 s (bands at 30 k-points) on 16 vCPUs.", "Our DFT code, r²SCAN+rVV10+SOC single point with band energies, 2 runs (16 atoms, 16 k-points): 7 s (with a search for the band edges over many further k-points) and 18 s (bands at 9 k-points) on 16 vCPUs.", "Together these used 19 vCPU-minutes."]}}